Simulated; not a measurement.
{"formula": "Ti2MoP2", "space_group": "P4/mbm", "property": "relaxed structure and formation energy", "method": {"name": "r²SCAN", "program": "dft", "known_error": "On compounds other than oxides and halides in our tests, it missed measured formation enthalpies by 0.06 eV per atom and volumes by 1.6% on average. Its competing phases and elements may have used any of our builds. Put on one zero, their energies agreed within 0.13 meV per atom in nine of ten, but about one magnetic run in fifty ended in another state."}, "notes": ["A learned potential took the relaxation's first steps, and DFT finished it. No distortion of lower symmetry was looked for, except any that an order of spins or orbitals brings, so the crystal may be unstable against one.", "The hull is built from a list of measured and predicted phases of these elements, in the same method. Most of those were relaxed by a learned potential and then loosely by DFT, which in a few left the potential's cell as it was.", "In our tests the cohesive energies of 22 transition metals missed by 0.4 eV per atom on average, and a compound carries its elements' errors in proportion.", "The states at the Fermi level are averaged over about 0.1 eV.", "The formation energy is relative to ω-Ti (lower in r²SCAN than its usual form), bcc Mo and black P (measured enthalpies usually start from red P or else from white P, which lies higher).", "Our list of phases has no other structure of this formula, so none was compared."], "structure": {"cell": {"a": 6.391, "c": 3.453}, "sites": [["Ti", "4g", 0.16, 0.66, 0], ["Mo", "2b", 0, 0, 0.5], ["P", "4h", 0.3607, 0.8607, 0.5]], "relaxed_in": "r²SCAN", "before_relaxation": {"source": "a calculated one from the Alexandria database", "space_group": "P4/mbm", "cell": {"a": 6.42, "c": 3.451}, "sites": [["Ti", "4g", 0.1599, 0.6599, 0], ["Mo", "2b", 0, 0, 0.5], ["P", "4h", 0.3607, 0.8607, 0.5]]}}, "values": {"formation_energy_eV_per_atom": -1.017, "energy_above_hull_meV_per_atom": 105, "cohesive_energy_eV_per_atom": 5.37, "band_gap_eV": 0.0, "states_at_fermi_level_per_eV_per_atom": 0.52, "unenhanced_sommerfeld_coefficient_mJ_per_K2_per_mol_of_atoms": 1.23, "density_g_per_cm3": 5.97, "volume_Å3_per_atom": 14.1, "magnetic_order": "none", "dimensions_of_bonding": 3, "is_polar": false, "nearest_neighbours_Å": {"Mo–P": 2.47, "Ti–P": 2.5}, "neighbours": {"Ti": "6 P (2 at 2.50 and 4 at 2.58 Å), 7 Ti (1 at 2.89, 4 at 3.40 and 2 at 3.45 Å) and 4 Mo at 2.96 Å [distorted TiP₆ trigonal prism]", "Mo": "4 P at 2.47 Å and 8 Ti at 2.96 Å", "P": "2 Mo at 2.47 Å, 6 Ti (2 at 2.50 and 4 at 2.58 Å) and 1 P at 2.52 Å"}, "shortest_distances_of_other_pairs_Å": {"Mo–Mo": 3.45}, "lowest_mixture_of_other_formulas": [{"formula": "TiMoP", "space_group": "P-62m", "share_of_atoms": 0.6, "formation_energy_eV_per_atom": -0.993, "structure_is_by_analogy": true}, {"formula": "TiP", "space_group": "P6_3/mmc", "share_of_atoms": 0.4, "formation_energy_eV_per_atom": -1.314, "structure_is_from": "the Materials Project"}], "energy_above_that_mixture_meV_per_atom": 105}, "notes_on_the_results": {"notes": ["Through its 6 P, Ti shares faces with 3 Ti, edges with 6 Ti and 4 Mo, and corners with 8 Ti (Ti–P–Ti 145°) and 4 Mo. Through its 4 P, Mo shares edges with 8 Ti, and corners with 8 Ti and 4 Mo (Mo–P–Mo 132°).", "No lower state came from starting with parallel or opposed spins."]}, "run_times": {"relaxation_and_ground_state": ["The learned potential PET-MAD, first guess at the structure, which DFT may not use (10 atoms): 14 s on 4 vCPUs (Intel Xeon).", "r²SCAN single point, 10 runs: from 5 s (10 atoms, 216 k-points, light settings) to 15 s (20 atoms, 108 k-points, spin-polarised, light settings) on 4 vCPUs, summing to 1.7 min.", "r²SCAN single point (20 atoms, 108 k-points, spin-polarised, light settings): 15 s on 16 vCPUs (Intel Xeon).", "r²SCAN relaxation (10 atoms, 252 k-points, 6 steps): 31 s on 4 vCPUs (Intel Xeon).", "r²SCAN single point with band energies (10 atoms, 300 k-points, bands at 156 k-points): 7 s on 16 vCPUs (Intel Xeon).", "Together these used 16 vCPU-minutes."]}}